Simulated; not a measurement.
{"material": "amorphous Sn₅₂In₄₈ oxide", "family": "amorphous oxide semiconductors", "design": {"base": "In", "second": "Sn", "second_percent": 52, "third": null, "third_percent": 0, "fourth": null, "fourth_percent": 0}, "nominal_atomic_percent": {"In": 17.39, "O": 63.77, "Sn": 18.84}, "method": "The learned potential PET-MAD-S 1.6 cooled 6 melts of about 101 atoms (starting temperature 3300 to 3800 K) at 73 to 230 K/ps, with its pressure corrected to DFT's, to 45% of their starting temperature, and then to 300 K in a few ps. r²SCAN+rVV10 then relaxed each glass's atoms and volume at 0 K. Springs kept the hot anions from pairing. So fast a quench leaves more disorder than a real glass has, and the composition may really crystallise or unmix. VASP then calculated the cells in r²SCAN+rVV10 at one k-point, without spin. A cell counts as relaxed if no force is over 0.15 eV/Å. A learned potential proposes how the ions follow a strain or a field, and directions in which it slides are pinned. That can leave one cell's modulus a fifth too high. The moduli are Voigt's averages, an upper bound. Neighbours are counted within 1.32 times the cation's usual distance to its three nearest anions, and their means are over the cations. The mean bond length averages each kind of bond's median. The formation energy is from the elements' crystals and molecules, whose runs had their own cutoff and k-meshes, with no correction. The electrons' responses are plain r²SCAN's. ε∞ is from our DFT code, by perturbation theory on a 3×3×3 mesh, with the cells as VASP had relaxed them. The ions' part of κ is VASP's, with Born charges from a finite field at one k-point. The spectrum is VASP's, of independent electrons on a 3×3×3 mesh, with the empty bands raised by HSE06's shift. Tauc's line is fitted where α is 30,000 to 200,000 per cm, and no gap is given where it ends well below the cells' lowest transitions. The index is at 633 nm, from our DFT code's ε∞, with that spectrum's dispersion.", "check_against_measurements": {"summary": "Against measurements on dense films and bulk glasses of oxides and oxynitrides, this method's mean error, and its root-mean-square error in a change, were: density 1% low and 5% (45 cases); Young's modulus 18% low and 21% (29 cases); index 1% high and 3% (34 cases); dielectric constant κ 3% low and 37% (76 cases); Tauc gap 13% low and 23% (31 cases, and 1 with no value). Over amorphous materials of all sorts, they were 1% high and 2% for 50 bond lengths, and 1% high and 13% for 53 coordination numbers. No formation energy or thermal conductivity was compared. Those cases had ε∞ from VASP's finite field at one k-point, so the index and κ with our DFT code's ε∞ haven't been compared with measurements.", "properties": {"density": {"bar": "met", "least_change_taken_as_resolved": "12%"}, "Young's modulus": {"bar": "missed, with an error in a change of 21% (23% among films), against a bar of 11% and 64% for predicting no change", "least_change_taken_as_resolved": "26%"}, "refractive index": {"bar": "missed, with an error in a change of 4.1% among films, against a bar of 3.5% and 19% for predicting no change", "least_change_taken_as_resolved": "7%"}, "dielectric constant κ": {"bar": "missed, with an error in a change of 37% (45% among films), against a bar of 15% and 90% for predicting no change", "least_change_taken_as_resolved": "57%"}, "mean bond length": {"bar": "missed, with an error in a change of 2.7% among films, against a bar of 2% and 22% for predicting no change", "least_change_taken_as_resolved": "4%"}, "mean coordination number": {"bar": "missed, with an error in a change of 13% (15% among films), against a bar of 10% and 69% for predicting no change", "least_change_taken_as_resolved": "17%"}}}, "density_g_per_cm3": {"mean": 6.696, "standard_error": 0.06, "cells": 6}, "youngs_modulus_gpa": {"mean": 123.389, "standard_error": 5.321, "cells": 6}, "refractive_index": {"mean": 2.162, "standard_error": 0.021, "cells": 4}, "static_dielectric_constant": {"mean": 14.94, "standard_error": 0.438, "cells": 4}, "mean_coordination": {"mean": 5.827, "standard_error": 0.054, "cells": 6}, "mean_bond_length_angstrom": {"mean": 2.11, "standard_error": 0.005, "cells": 6}, "formation_energy_ev_per_atom": {"mean": -1.778, "standard_error": 0.004, "cells": 6}, "reuss_lower_bound_on_youngs_modulus_gpa": 115.578, "neighbours": {"In": {"O": {"number": 5.868, "median_distance_angstrom": 2.161}}, "O": {"In": {"number": 1.607, "median_distance_angstrom": 2.161}, "Sn": {"number": 1.705, "median_distance_angstrom": 2.063}}, "Sn": {"O": {"number": 5.789, "median_distance_angstrom": 2.063}}}, "notes_on_the_results": {"remarks": ["1 of the 6 melts showed Bragg peaks at first, and ended amorphous only when cooled again, faster.", "HSE06's highest filled and lowest empty levels at Γ, which may be a defect's, lie 2.21, 2.22, 1.91, 2.23 eV apart in the cells. It puts the six levels on each side of the gap 1.09 eV further apart, on average, than r²SCAN does.", "No Tauc gap is given, since the fitted line ends below the cells' lowest transitions.", "The cells' own indices are 2.128, 2.156, 2.221, 2.140, and those cells' mean density is 6.713 g/cm³.", "These cells' mean spectrum absorbs at the index's wavelength (α is about 2,000 cm⁻¹), so that figure is the real part."]}, "run_times": ["melt and quench on the learned potential PET-MAD-S 1.6 (97 atoms): 3,631 s on 16 vCPUs (Intel Xeon).", "r²SCAN response to a field in our DFT code, 4 runs (97 to 102 atoms): 27 to 31 s each on one H100."]}